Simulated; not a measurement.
{"formula": "K2NaAg3(CN)6", "space_group": "P-31m", "property": "refractive index and optical absorption", "method": {"name": "r²SCAN by independent particles, moved to HSE06's gap, without excitons, local fields, phonons or spin–orbit coupling", "program": "dft", "known_error": "In our tests on 54 crystals with direct gaps over 1.2 eV, it missed the refractive index measured below the gap by 3% on average, while Abbe numbers were about a quarter too high, and absorption near the edge was often only half the measured."}, "notes": ["Local fields, which are strong in a molecule or a molecular ion, would lower the index most along its bonds, and can halve the birefringence.", "The onsets share the error of HSE06's gap. In our tests on 80 compounds of Cu or Ag, HSE06 missed the measured gap by 0.35 eV on average, and was usually too narrow.", "The remaining notes are on the crystal's structure and ground state.", "The gap in r²SCAN is typically 20 to 30% too narrow, by our tests."], "structure": {"cell": {"a": 6.883, "c": 8.684}, "sites": [["K", "2c", "1/3", "2/3", 0], ["Na", "1a", 0, 0, 0], ["Ag", "3g", 0.5, 0, 0.5], ["C", "6k", 0.3642, 0, 0.2908], ["N", "6k", 0.2942, 0, 0.169]], "relaxed_in": "r²SCAN", "starting_structure": "a measured one from the Crystallography Open Database"}, "values": {"refractive_index_at_long_wavelengths": 1.71, "electronic_permittivity": 2.93, "refractive_index_at_589_nm": 1.76, "refractive_index_at_589_nm_by_polarisation": {"across c": 1.72, "along c": 1.84}, "birefringence_at_long_wavelengths": 0.143, "birefringence_at_589_nm": 0.124, "abbe_number": 18, "onset_of_direct_absorption_at_1_per_μm_eV": 3.67, "onset_above_band_gap_eV": 0.0, "onset_of_direct_absorption_at_10_per_μm_eV": 3.8, "direct_absorption_at_589_nm_per_μm": 0, "efficiency_of_an_ideal_solar_cell_0.5_μm_thick_by_direct_absorption_percent": 0.6}, "ground_state": {"method": "r²SCAN", "program": "dft", "energy_above_hull_meV_per_atom": 208, "magnetic_order": "none"}, "notes_on_the_results": {"notes": ["Every transition is moved up by 0.85 eV, which makes the least direct gap 3.67 eV, as in HSE06. That is also its band gap.", "The transition across r²SCAN's least direct gap, at Γ, is allowed: its Kane energy 2|p|²/m is 3.36 eV, as a mean over polarisations (5.0 across c and 0.00 along c). That is summed over the 2 transitions within about 0.03 eV of the lowest.", "Some polarisation reaches 1 per μm at 3.67 eV, and at 4.43 eV all of them do, a spread of 0.76 eV. By axis, it is first reached at 3.67 eV across c and 4.43 eV along c.", "Up to 11 eV, the mean ε₂, smoothed by 0.1 eV, has 7 peaks, of which the lowest in energy and the most prominent are 2.2 at 4.5 eV, 2.9 at 7.1 eV, 3.6 at 8.8 eV and 4.1 at 10.0 eV."]}, "run_times": {"this_property": ["HSE06 single point (18 atoms, 24 k-points): 15 s on 16 vCPUs (AMD EPYC).", "r²SCAN single point with independent-particle optics, 2 runs (18 atoms, 4×4×4 k-mesh): 18 s (1 k-point for the optics, 33 empty bands) and 7.5 min (69 empty bands, k·p interpolation between the k-points) on 4 vCPUs (AMD EPYC).", "Together these used 35 vCPU-minutes."]}}